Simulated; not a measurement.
{"formula": "CaZnIn5", "space_group": "P4/mmm", "property": "plasma frequency and Fermi velocity", "method": {"name": "r²SCAN", "program": "The DFT code and BoltzTraP2 26.3.1", "known_error": "In our tests on 28 metals, its plasma frequencies missed the measured ones by 13% in the median and were mostly too high, most of all in the magnets Fe and FeSn, at 1.7 and 2.6 times the measured."}, "notes": ["BoltzTraP2 interpolated the bands from 1890 irreducible k-points. The sums over the Fermi surface are at 300 K, without spin–orbit coupling. The plasma frequency is Drude's, unscreened. All electrons are taken to have one mean free path λ, which isn't calculated. Correlations that make electrons heavier are left out."], "values": {"plasma_frequency_eV": 7.02, "rms_fermi_velocity_1e5_m_per_s": 11.1, "resistivity_times_mean_free_path_1e-16_ohm_m2": 11.7, "lowest_plasma_frequency_eV": 6.54, "highest_plasma_frequency_eV": 7.25, "resistivity_times_mean_free_path_along_best_axis_1e-16_ohm_m2": 11.2, "resistivity_times_mean_free_path_along_worst_axis_1e-16_ohm_m2": 13.0}, "structure": {"cell": {"a": 4.808, "c": 7.551}, "sites": [["Ca", "1a", 0, 0, 0], ["Zn", "1b", 0, 0, 0.5], ["In", "1c", 0.5, 0.5, 0], ["In", "4i", 0, 0.5, 0.2952]], "relaxed_in": "r²SCAN", "starting_structure": "a calculated one from the Alexandria database"}, "ground_state": {"method": "r²SCAN", "program": "dft", "energy_above_hull_meV_per_atom": 49, "magnetic_order": "none"}, "notes_on_the_results": {"notes": ["The plasma frequency is 7.25 eV in the ab plane and 6.54 along c, with a root mean square of 7.02. On their own k-mesh, these sums have 0.38 states per eV and atom at the Fermi level.", "The resistivity times λ is 11.2 × 10⁻¹⁶ Ω m² in the ab plane and 13.0 along c, with a harmonic mean of 11.7."]}, "run_times": {"this_property": ["r²SCAN single point with band energies, 2 runs (7 atoms, 256 k-points): 15 s (bands at 126 k-points) and 18 s (bands at 50 k-points) on 4 vCPUs (AMD EPYC).", "r²SCAN single point with band energies, 7 runs (7 atoms, 256 k-points): from 8 s (bands at 292 k-points) to 25 s (bands at 1,890 k-points) on 16 vCPUs (AMD EPYC), summing to 95 s.", "BoltzTraP2, band interpolation and Boltzmann transport, 5 runs (7 atoms, 4 bands): from 9 s (126 irreducible k-points) to 29 s (1,890 irreducible k-points) on 4 vCPUs (Intel Xeon), summing to 73 s.", "Together these used 32 vCPU-minutes."]}}